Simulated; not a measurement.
{"formula": "AlV3O9", "space_group": "C2/c", "property": "spin–orbit splittings at the band edges", "method": {"name": "r²SCAN with spin–orbit coupling", "program": "dft", "known_error": "In our tests on 11 semiconductors with no atom heavier than tellurium, r²SCAN's split-off energies were typically 5% under the measured ones (in Carrier and Wei, arXiv:cond-mat/0403409), while its gaps are usually too narrow, and its spin splittings have had only one test against measurement (Sakano et al., arXiv:1205.3005)."}, "notes": ["The bands, and so the gap, were made self-consistent with spin–orbit coupling, with no atom moved.", "The crystal has an inversion, which with time reversal keeps every level twofold, so no band's spins are split.", "Coordinates of k are in the reciprocal axes of the conventional cell.", "The remaining notes are on the crystal's structure and ground state.", "In our tests on thirteen oxides of pentavalent V, the gap in r²SCAN was from 13% narrower than the measured one to 30% wider, and more often wider."], "values": {"r²SCAN_gap_without_the_coupling_eV": 2.74, "r²SCAN_gap_with_the_coupling_eV": 2.74, "valence_top_at": "Γ", "conduction_bottom_at": "zone-boundary point k = (1, 0, 0)", "valence_spin_splitting_meV": 0, "valence_spin_splitting_coefficient_α_eV_Å": 0, "conduction_spin_splitting_meV": 0, "conduction_spin_splitting_coefficient_α_eV_Å": 0}, "structure": {"cell": {"a": 13.838, "b": 6.852, "c": 9.839, "beta": 125.85}, "sites": [["Al", "4c", 0.25, 0.25, 0], ["V", "4e", 0, 0.4857, 0.25], ["V", "8f", 0.1248, 0.1031, 0.1823], ["O", "4a", 0, 0, 0], ["O", "8f", 0.0733, 0.3337, 0.1937], ["O", "8f", 0.1033, 0.3762, 0.9075], ["O", "8f", 0.1693, 0.0355, 0.8475], ["O", "8f", 0.2333, 0.1294, 0.1586]], "relaxed_in": "r²SCAN", "starting_structure": "a calculated one from the Alexandria database"}, "ground_state": {"method": "r²SCAN", "program": "dft", "energy_above_hull_meV_per_atom": 5, "magnetic_order": "none"}, "notes_on_the_results": {"notes": ["Without the coupling, neither edge is a threefold level that lies clear of the other bands, so no split-off energy is given."]}, "run_times": {"this_property": ["r²SCAN+SOC single point with band energies (26 atoms, 30 k-points, with a search for the band edges): 12 min on 16 vCPUs (Intel Xeon)."]}}